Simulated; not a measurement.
{"material": "amorphous Zn₅₅Sn₃₀Ga₁₅ oxide", "nominal_atomic_percent": {"Ga": 6.32, "O": 57.89, "Sn": 12.63, "Zn": 23.16}, "how_its_cells_were_made": "The learned potential PET-MAD-S 1.6 cooled 6 melts of about 97 atoms (starting temperature 3200 to 3800 K) at 71 to 83 K/ps, with its pressure corrected to DFT's, to 45% of their starting temperature, and then to 300 K in a few ps. VASP, in r²SCAN+rVV10 without spin, then relaxed each glass's atoms and volume at 0 K. Springs kept the hot anions from pairing. So fast a quench leaves more disorder than a real glass has, and the composition may really crystallise or unmix.", "cell": "Number 3 of 6. One cell's values scatter about the glass's.", "atoms_in_the_cell": {"Ga": 6, "O": 58, "Sn": 13, "Zn": 23}, "structure": {"method": "A learned potential's quench, last relaxed in r²SCAN+rVV10 by our DFT code.", "cubic_cell_side_angstrom": 10.679, "positions_angstrom": {"Ga": [[0.16, 7.7, 9.59], [10.31, 0.03, 0.01], [6.72, 7.69, 6.86], [1.5, 5.17, 10.36], [4.86, 9.11, 5.11], [8.57, 9.5, 8.32]], "O": [[7.51, 6.37, 0.32], [0.47, 2.85, 7.57], [4.43, 0.88, 0.65], [1.02, 0.14, 8.28], [9.82, 8.19, 8.1], [2.01, 6.24, 6.01], [2.48, 6.57, 0.32], [0.76, 9.66, 3.19], [9.98, 1.81, 9.96], [10.46, 5.96, 10.24], [5.22, 2.06, 5.93], [1.68, 7.76, 8.41], [6.39, 1.31, 8.7], [0.38, 4.09, 5.01], [10.53, 5.7, 7.4], [4.18, 2.88, 2.41], [6.72, 0.42, 2.59], [7.81, 8.03, 5.44], [8.7, 9.99, 10.05], [3.22, 8.19, 4.15], [7.87, 5.98, 2.86], [5.01, 4.05, 10.04], [5.1, 6.87, 9.37], [9.33, 3.72, 1.86], [0.01, 6.43, 2.21], [5.7, 8.67, 3.35], [8.83, 0.1, 7.01], [3.81, 0.26, 3.48], [6.75, 9.24, 7.99], [4.98, 7.7, 6.28], [8.36, 8.65, 2.49], [4.97, 6.3, 1.97], [3.3, 1.89, 8.57], [6.66, 3.03, 3.76], [10.35, 7.12, 4.75], [1.53, 1.09, 5.32], [6.29, 10.37, 5.31], [8.18, 4.87, 5.68], [3.57, 10.18, 6.11], [7.49, 6.53, 8.01], [2.63, 5.58, 3.22], [2.47, 5.01, 8.66], [7.15, 2.45, 0.73], [1.54, 0.74, 0.18], [3.07, 3.54, 6.45], [9.37, 0.68, 1.59], [5.65, 4.56, 7.51], [7.77, 2.58, 6.5], [0.48, 9.0, 0.14], [6.17, 8.97, 0.72], [3.8, 9.59, 9.22], [1.0, 9.29, 6.08], [3.38, 8.98, 1.44], [8.07, 4.19, 9.23], [1.53, 3.39, 10.66], [5.13, 5.14, 4.77], [9.23, 1.75, 4.05], [1.15, 2.02, 2.52]], "Sn": [[1.33, 4.49, 6.83], [9.16, 5.59, 1.25], [0.42, 7.47, 6.6], [6.37, 3.87, 5.67], [1.23, 1.92, 9.16], [7.98, 2.16, 2.5], [2.2, 9.93, 4.53], [4.98, 10.13, 1.99], [6.48, 5.42, 9.38], [4.05, 3.74, 8.28], [6.68, 7.34, 2.0], [6.87, 0.85, 6.81], [3.16, 7.16, 2.16]], "Zn": [[3.27, 6.95, 9.13], [1.29, 2.66, 4.24], [3.8, 6.39, 5.37], [4.48, 4.64, 3.05], [7.52, 9.45, 4.11], [2.36, 9.65, 10.62], [9.26, 3.2, 5.34], [5.29, 2.77, 0.81], [10.24, 8.17, 2.97], [8.0, 2.3, 9.64], [8.76, 5.07, 7.64], [5.13, 1.74, 3.9], [5.59, 8.72, 9.5], [7.87, 10.05, 1.13], [0.04, 0.41, 6.63], [4.7, 0.66, 9.39], [0.01, 2.66, 1.05], [2.47, 9.59, 7.72], [0.81, 5.71, 3.9], [10.51, 0.62, 3.16], [3.32, 1.53, 6.34], [8.49, 6.44, 4.64], [2.78, 1.72, 1.56]]}}, "density": {"method": "The volume that VASP's r²SCAN+rVV10 gave after the learned potential's quench.", "known_error": "It was 4% from the measured density (root mean square) in 45 oxide glasses and dense films.", "g_per_cm3": 5.99}, "thermal_conductivity": {"method": "Calculated by the harmonic theory of Allen and Feldman, in r²SCAN+rVV10 without spin, by our plane-wave PAW DFT code. That relaxed the cell's atoms again at its volume, to 0.003 eV/Å, and found its force constants by perturbation theory, at 500 eV and Γ. They were interpolated to 4×4×4 wavevectors, with the long-ranged forces of the Born charges. A mode's diffusivity sums its couplings to the others by the heat flux, and we gave that sum's delta function a Gaussian's standard deviation of 1 meV, which is four spacings of the lower half of the modes. The modes have Bose–Einstein statistics, and the structure is frozen at every temperature. Anharmonicity, the long free paths of sound waves, any electrons' heat and a film's interfaces are left out.", "known_error": "It usually reads low, and it failed its check on films. For about 55 bulk oxide glasses at room temperature, it gave a median 0.8 of the measured value, and 0.65 to 1.1 for eight in ten. About a quarter of those were measured as diffusivities, which we multiplied by our own heat capacities. For 19 oxide and nitride films the median was 0.8 too, but that range was 0.5 to 1.6, and it predicted the changes between one laboratory's films no better than assuming none. In–Zn and In–Ga–Zn oxides read 0.45 to 0.75, and no oxide of Hf or Zr could be checked. Other temperatures are nearly unchecked, and the cold values can be much lower still, as Si₃N₄'s was at 100 K.", "at_300_k_w_per_m_k": 0.797, "along_x_y_and_z_at_300_k_w_per_m_k": [0.808, 0.833, 0.749], "by_temperature_w_per_m_k": {"100 K": 0.456, "150 K": 0.595, "200 K": 0.688, "250 K": 0.752, "300 K": 0.797, "400 K": 0.85, "500 K": 0.88, "600 K": 0.897}}, "dielectric_response": {"method": "Perturbation theory in r²SCAN+rVV10 by our DFT code, on a shifted 2×2×2 mesh, with the ions' part from the harmonic modes at Γ. One soft mode can dominate that part in a cell.", "known_error": "These weren't themselves checked against measurements. In 356 oxide cells both constants were a median 2% above those of a method in VASP, whose static constant erred by about 25% against measured oxides. That one was 1.6 to 1.8 times too high for five of nine films with much La or Zr, and only 0.4 to 0.6 of the four highest measured constants, those of Nb₂O₅, SrTa₂O₆, LaLuO₃ and a bismuth borate.", "electronic_dielectric_constant": 4.15, "static_dielectric_constant": 14.6, "mean_born_charges_e": {"Ga": 2.93, "O": -2.05, "Sn": 3.95, "Zn": 2.17}}, "run_times": ["r²SCAN+rVV10 relaxation, perturbation theory with a field and Allen–Feldman sums in our DFT code (100 atoms): 759 s on 16 vCPUs (AMD EPYC)."]}